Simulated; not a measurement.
{"formula": "ZnO", "space_group": "P6_3mc", "property": "a first look at the phonon spectrum and its stability", "method": {"name": "harmonic phonons in a learned potential, starting from the crystal as relaxed in r²SCAN", "program": "the learned potential PET-OMAD", "settings": {"potential": "PET-OMAD"}, "run_in": "PET-OMAD", "by_quantity": ["standard entropy: PET-OMAD, harmonic, on a structure that the potential relaxed and DFT didn't, at 298 K", "heat capacity: PET-OMAD, harmonic, at constant volume, on a structure that the potential relaxed and DFT didn't, at 298 K", "highest phonon at Γ without LO–TO splitting: PET-OMAD, harmonic, on a structure that the potential relaxed and DFT didn't"], "in_general": "The potential, and not DFT, relaxes the crystal. Force constants come from moving each atom in a supercell. A potential has no electric fields or spins, so the LO–TO splitting is missing. In PET-MAD, 14 of 217 non-magnetic crystals known at room temperature have imaginary modes, and nine in ten of the stable ones' entropies lie within 8% of measured ones (CRC Handbook; Robie and Hemingway, 1995). The potential gives the forces, and no DFT is run. Our own scripts relax the crystal, and find the force constants and frequencies at the calculated wavevectors. phonopy interpolates, and the scripts sum over its modes."}, "notes": ["Dispersion: every mode's frequency in cm⁻¹ along three lines from Γ, in the reciprocal axes of the conventional cell, up to the wave that doubles the primitive cell. A point with * is interpolated."], "values": {"has_no_imaginary_phonon_by_a_learned_potential": true, "lowest_optical_phonon_at_Γ_(negative_if_imaginary)_by_a_learned_potential_in_cm⁻¹": 86, "highest_phonon_at_Γ_without_the_LO_shift_by_a_learned_potential_in_cm⁻¹": 524, "lowest_phonon_among_the_waves_that_double_the_cell_(negative_if_imaginary)_by_a_learned_potential_in_cm⁻¹": 65, "most_imaginary_phonon_(negative_or_0_if_there_is_none)_by_a_learned_potential_in_cm⁻¹": 0, "top_of_the_phonon_spectrum_by_a_learned_potential_in_cm⁻¹": 555, "mean_phonon_frequency_by_a_learned_potential_in_cm⁻¹": 308, "ratio_of_the_lowest_phonon_gap's_upper_edge_to_its_lower_(1_if_there_is_no_gap)_by_a_learned_potential": 1.42, "zero-point_energy_by_a_learned_potential_in_meV_per_atom": 57.2, "vibrational_entropy_at_298_K_by_a_learned_potential_in_J/(K·mol_of_atoms)": 22.8, "harmonic_heat_capacity_at_298_K_by_a_learned_potential_in_J/(K·mol_of_atoms)": 20.2}, "structure": {"cell": {"a": 3.236, "c": 5.21}, "sites": [["Zn", "2b", "1/3", "2/3", 0], ["O", "2b", "1/3", "2/3", 0.3798]], "relaxed_in": "r²SCAN", "starting_structure": "a measured one from the Crystallography Open Database"}, "notes_on_the_results": {"notes": ["Harmonic phonons in the learned potential PET-OMAD, which learned PBEsol, from moving each atom in a supercell at least 12 Å across. The potential itself relaxed the crystal, to 11.81 Å³ per atom, and every value here is for that structure, which DFT didn't relax. The potential has no electric fields, so a polar insulator's LO–TO splitting is missing, and the top of its spectrum may be too low.", "Stability: no mode is imaginary at the wavevectors that were calculated, and the interpolation finds none between them, though it can miss a weak instability to a uniform strain.", "At Γ the optical modes are at 86 (×2), 248, 368, 387 (×2), 419 (×2) and 524 cm⁻¹. The whole spectrum's top is 555 cm⁻¹.", "On the zone's boundary, where a wave doubles the cell, the lowest mode at each point is 65 cm⁻¹ at A, 82 cm⁻¹ at M and 108 cm⁻¹ at L. The softest has 83% of its kinetic energy on Zn and 17% on O, and moves the atoms mostly perpendicular to c. Zn moves furthest.", "Branches, with each element's share of their kinetic energy: 6 from 0 to 259 cm⁻¹ (90% Zn); 6 from 368 to 555 cm⁻¹ (90% O). The gap between them is 109 cm⁻¹ wide, and the frequency of its upper edge is 1.42 times that of its lower edge.", "The mean frequency is 308 cm⁻¹. By element it is 180 for Zn and 436 for O. At 298 K the root-mean-square displacement along one axis, averaged over all directions, is 0.090 Å for Zn and 0.088 Å for O.", "The zero-point energy is 57.2 meV per atom, and the vibrational free energy, with it, is 24 meV per atom at 298 K, −74 at 600 K and −260 at 1000 K. At 298 K the entropy is 22.8 and the heat capacity at constant volume 20.2 J/(K·mol of atoms), which is 81% of 3R. These leave out anharmonicity, thermal expansion and any part of the electrons or spins.", "Along (ζ, 0, 0), ζ = 0: 0 (×3), 86 (×2), 248, 368, 387 (×2), 419 (×2), 524; ζ = 1/8*: 32, 35, 86, 89, 118, 242, 373, 395, 426, 440, 455, 520; ζ = 1/4: 62, 72, 109, 155, 162, 234, 389, 406, 444, 479, 508, 540; ζ = 3/8*: 77, 103, 124, 163, 211, 241, 411, 417, 459, 488, 504, 550; ζ = 1/2: 82, 117, 124, 159, 227, 250, 424, 424, 464, 478, 516, 526.", "Along (ζ, ζ, 0), ζ = 0: as above; ζ = 1/6*: 81, 87, 128, 159, 173, 234, 396, 426, 453, 485, 503, 542; ζ = 1/4: 113, 119, 155, 155, 213, 236, 423, 450, 476, 482, 501, 525; ζ = 1/3*: 133, 136 (×2), 157, 226 (×2), 451 (×2), 462, 500 (×2), 504; ζ = 1/2: 82, 117, 124, 159, 227, 250, 424, 424, 464, 478, 516, 526.", "Along (0, 0, ζ), ζ = 0: as above; ζ = 1/8*: 19 (×2), 54, 85 (×2), 244, 389 (×2), 418 (×2), 422, 527; ζ = 1/4: 37 (×2), 81 (×2), 99, 232, 392 (×2), 414 (×2), 506, 525; ζ = 3/8*: 53 (×2), 75 (×2), 141, 214, 397 (×2), 409 (×2), 521, 541; ζ = 1/2: 65 (×4), 182 (×2), 403 (×4), 531 (×2)."]}, "run_times": {"this_calculation": ["The learned potential PET-OMAD, relaxation, and finite-displacement phonons in a supercell (256 atoms, 24 displacements): 21 s on 4 vCPUs (AMD EPYC).", "phonopy, phonon spectrum and thermal properties from given force constants (4 atoms): 2 s on 4 vCPUs (Intel Xeon).", "phonopy, phonon dispersion from given force constants (4 atoms): 1 s on 4 vCPUs (Intel Xeon).", "Together these used 96 vCPU-seconds."]}}